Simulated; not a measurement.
{"formula": "GdCuSnSe2S", "space_group": "Cmcm", "property": "Mössbauer parameters", "of": {"nucleus": "119Sn"}, "method": {"name": "r²SCAN", "program": "dft", "known_error": "In our tests its isomer shifts missed 27 measured ones by 0.12 mm/s on average, and its splittings were typically a quarter off, and too large for tin(II)."}, "notes": ["The parameters are for atoms at rest. Velocities are for the γ ray of 23.87 keV. The splitting has the sign of eQVzz, for the excited level's tabulated quadrupole moment Q of −132 mb (Stone, IAEA, INDC(NDS)-0833, 2021).", "The hyperfine field rests on the calculated magnetic order, leaves out its orbital and dipolar parts, and isn't given as a value. At Sb in Pd₂MnSb it was 15% too large (Phys. Rev. C 13, OSTI 7362589).", "The isomer shift is against CaSnO₃ or SnO₂, from the density at the nucleus by a straight line that is fitted to the measured shifts of 27 sites. How well it ranks similar crystals hasn't been tested.", "Spin–orbit coupling is left out, which can move the gradients at and beside Gd and Sn. In our tests it moved some heavy elements' by next to nothing, and Bi's in Bi₂Se₃ by over half.", "The gradients are those of the magnetic state, whose order, uneven filling of the orbitals or slight distortion can give a site a gradient or an asymmetry that the structure's symmetry forbids.", "The remaining notes are on the crystal's structure and ground state.", "The gap in r²SCAN is typically 20 to 30% too narrow, by our tests.", "r²SCAN can choose the wrong magnetic order, or give one to a crystal that really has none."], "values": {"sites": {"Sn": {"isomer_shift_mm_per_s": 4.0, "quadrupole_splitting_mm_per_s": 0.36, "Vzz_1e21_V_per_m2": -4.35, "asymmetry": 0.25, "Vzz_axis": "along a", "contact_hyperfine_field_T": null}}}, "structure": {"cell": {"a": 3.996, "b": 13.317, "c": 10.367}, "sites": [["Gd", "4a", 0, 0, 0], ["Cu", "4c", 0, 0.4764, 0.25], ["Sn", "4c", 0, 0.7493, 0.25], ["Se", "8f", 0, 0.3548, 0.0717], ["S", "4c", 0, 0.0739, 0.25]], "relaxed_in": "r²SCAN", "starting_structure": "a calculated one from the Open Quantum Materials Database"}, "ground_state": {"method": "r²SCAN", "program": "dft", "energy_above_hull_meV_per_atom": 66, "magnetic_order": "antiferromagnetic"}, "notes_on_the_results": {"notes": ["At Sn the calculation gives a contact hyperfine field of zero.", "By Löwdin's projections, Sn's valence shell holds 1.94 s and 1.51 p electrons, of which the p orbital along the axis of Vzz holds 0.53 electrons, and the two across it 0.49 each on average. These counts move charge from anions to cations, so they compare only between sites with like neighbours, and to about 0.03 electron. In our tests an imbalance of under 0.2 electron followed the gradient poorly. In a few test crystals an s electron was worth about +3.6 mm/s of shift, and a p electron −0.4."]}, "run_times": {"this_property": ["r²SCAN single point with electric field gradients (12 atoms, 180 k-points, spin-polarised): 68 s on 16 vCPUs (Intel Xeon).", "r²SCAN single point (12 atoms, 180 k-points, spin-polarised): 95 s on 16 vCPUs (Intel Xeon).", "Together these used 43 vCPU-minutes."]}}